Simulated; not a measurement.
{"formula": "SrAu2", "space_group": "Imma", "property": "orbital make-up of the electronic states", "method": {"name": "r²SCAN, with Löwdin's projections of the states", "program": "our DFT code", "known_error": "In our tests on 61 crystals, our DFT code and VASP agreed within 0.05 eV on a centre and 1 point on a share nine times in ten, but another choice of orbitals often changes a share by 10 to 60% of itself, and typically moves a centre by 0.1 eV, or by 0.3 for an early metal's d and 0.7 for a metal's p."}, "notes": ["Our DFT code projects the states on free atoms' orbitals, made orthogonal by Löwdin's method, and our own script averages over energy, so counts and shares are approximate.", "A shell's centre is the mean energy of the middle 80% of its filled states, over all its element's atoms, and its marks are the means around their 10% and 90% points. Its count includes its share of the bonds, so a formally empty shell has one too.", "Energies are from the Fermi level, and states are counted down to −12 eV. A shell may have gaps between its marks, so its centre is a mean and needn't be a level. Weight in a distant band can pull a mark far out, and the centre too.", "Densities of states are of both spins, and are converged to about 5%, except beside narrow peaks and in dips. Those at the Fermi level are averaged over about 0.1 eV, so beside a steep edge they take in its tail.", "The empty d shell of Sr is projected on for the shares, and not for the counts.", "The d shell of Sr is wide enough to take in part of the neighbours' states, so its weight at the Fermi level can be too high.", "These states are calculated without spin–orbit coupling, which would split Au 5d."], "caution": "Some of these results are doubtful; see the notes after them.", "structure": {"cell": {"a": 4.76, "b": 7.555, "c": 8.248}, "sites": [["Sr", "4e", 0, 0.25, 0.0363], ["Au", "8h", 0, 0.0416, 0.6638]], "relaxed_in": "r²SCAN", "starting_structure": "a measured one from the Crystallography Open Database"}, "values": {"filled_shells": {"Au 5d": {"electrons_per_atom": 9.8, "centre_eV": -4.45, "lower_mark_eV": -5.7, "upper_mark_eV": -3.1}}, "states_at_the_fermi_level_per_eV_per_atom": 0.28, "mean_states_per_eV_per_atom_in_ranges_from_the_fermi_level": {"−1.5 to 0 eV": 0.24, "−0.3 to 0 eV": 0.27, "0 to 0.3 eV": 0.3, "0 to 1.5 eV": 0.52}, "shares_at_the_fermi_level_percent": {"Sr 4d": 35, "Au 5d": 10, "the rest": 55}, "states_at_the_fermi_level_per_eV_per_atom_of_its_element": {"Sr 4d": 0.3, "Au 5d": 0.042}}, "ground_state": {"method": "r²SCAN", "program": "our DFT code", "energy_above_hull_meV_per_atom": 0, "magnetic_order": "none"}, "notes_on_the_results": {"notes": ["Within 1.5 eV of the Fermi level the density of states, per eV and atom and averaged over about 0.1 eV, is highest (0.68) at +1.20 eV. Within 1.5 eV of the Fermi level it is lowest (0.23) at −0.45 eV.", "The rest of the states lies in shells that aren't named, such as most elements' outer s, or in no orbital, as between the atoms. At the Fermi level it is so large that the named shells are a poor description. Most metals' empty p shells aren't projected on, so their neighbours' counts and shares take in part of that weight."]}, "run_times": {"this_property": ["Our DFT code, r²SCAN single point with density of states, 2 runs (6 atoms, 9×9×9 k-mesh, 16×16×16 k-mesh for the density of states): 35 to 42 s each on 16 vCPUs (Intel Xeon).", "Of these, the runs added for the analysis of the shells used 11 vCPU-minutes.", "Of these, the runs added for the analysis of the Fermi level used 9.3 vCPU-minutes."]}}